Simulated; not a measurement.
{"formula": "BaI4", "space_group": "P-1", "property": "orbital make-up of the electronic states", "method": {"name": "r²SCAN+rVV10, with Löwdin's projections of the states", "program": "our DFT code", "known_error": "In our tests on 61 crystals, our DFT code and VASP agreed within 0.05 eV on a centre and 1 point on a share nine times in ten, but another choice of orbitals often changes a share by 10 to 60% of itself, and typically moves a centre by 0.1 eV, or by 0.3 for an early metal's d and 0.7 for a metal's p."}, "notes": ["Our DFT code projects the states on free atoms' orbitals, made orthogonal by Löwdin's method, and our own script averages over energy, so counts and shares are approximate.", "A shell's centre is the mean energy of the middle 80% of its filled states, over all its element's atoms, and its marks are the means around their 10% and 90% points. Its count includes its share of the bonds, so a formally empty shell has one too.", "Energies are from the valence-band top, and states are counted down to −17 eV. A shell may have gaps between its marks, so its centre is a mean and needn't be a level. Weight in a distant band can pull a mark far out, and the centre too.", "The shares of the highest filled and the lowest empty state are means over any states that are degenerate with them. Those within 0.3 eV can differ, since a flatter band nearby can outweigh that state.", "The rest of the states lies in shells that aren't named, such as most elements' outer s, or in no orbital, as between the atoms. Most metals' empty p shells aren't projected on, so their neighbours' counts and shares take in part of that weight.", "The empty d shell of Ba is projected on for the shares, and not for the counts.", "The d shell of Ba is wide enough to take in part of the neighbours' states, so its weight in the filled states can be too high.", "These states are calculated without spin–orbit coupling, which would split Ba 5p and I 5p.", "The remaining notes are on the crystal's structure and ground state.", "The gap of a halide in r²SCAN+rVV10 is typically 25 to 35% too narrow, by our tests.", "With spin–orbit coupling a gap in r²SCAN+rVV10 is usually too narrow, so it needn't be nearer the real one than the gap without."], "caution": "The crystal's structure or ground state is in some doubt; see the notes after the results.", "structure": {"cell": {"a": 5.938, "b": 8.326, "c": 9.217, "alpha": 108.92, "beta": 97.39, "gamma": 92.62}, "sites": [["Ba", "2i", 0.2521, 0.3332, 0.1433], ["I", "2i", 0.0657, 0.8975, 0.6707], ["I", "2i", 0.2577, 0.9034, 0.1208], ["I", "2i", 0.222, 0.436, 0.8031], ["I", "2i", 0.3964, 0.7184, 0.5014]], "relaxed_in": "r²SCAN+rVV10", "starting_structure": "a calculated one from the Open Quantum Materials Database"}, "values": {"filled_shells": {"Ba 5p": {"electrons_per_atom": 6.0, "centre_eV": -12.61, "lower_mark_eV": -12.9, "upper_mark_eV": -11.9}, "I 5p": {"electrons_per_atom": 5.4, "centre_eV": -1.61, "lower_mark_eV": -3.7, "upper_mark_eV": -0.5}}, "shares_within_0.3_eV_of_the_valence_band_top_percent": {"I 5p": 96, "Ba 5d": 3, "the rest": 1}, "shares_within_0.3_eV_of_the_conduction_band_bottom_percent": {"I 5p": 90, "Ba 5d": 4, "the rest": 6}, "shares_of_the_highest_filled_state_percent": {"I 5p": 98, "Ba 5d": 1, "the rest": 1}, "shares_of_the_lowest_empty_state_percent": {"I 5p": 90, "Ba 5d": 2, "the rest": 8}}, "ground_state": {"method": "r²SCAN+rVV10", "program": "our DFT code", "energy_above_hull_meV_per_atom": 29, "magnetic_order": "none"}, "notes_on_the_results": {"notes": ["The highest energy at which Ba 5p holds most of the states is −12.45 eV, and the next band begins 0.40 eV above that.", "The remaining notes are on the crystal's structure and ground state.", "The crystal's relaxation moved far from the starting structure."]}, "run_times": {"this_property": ["Our DFT code, r²SCAN+rVV10 single point with density of states, 2 runs (10 atoms, 60 k-points, 490-point k-mesh for the density of states): 1.8 min each on 16 vCPUs (Intel Xeon).", "Of these, the runs added for the analysis of the shells (methods run: r²SCAN+rVV10) used 29 vCPU-minutes.", "Of these, the runs added for the analysis of the band edges (methods run: r²SCAN+rVV10) used 29 vCPU-minutes.", "A calculation may also rest on runs that weren't added for it."]}}